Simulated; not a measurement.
{"formula": "CaMg3(CO3)4", "space_group": "R32", "property": "point defect", "of": {"defect": "Al on Mg's site"}, "method": {"name": "HSE06 supercell at one k-point, with the atoms held where r²SCAN left them after a search in PBEsol, and corrected for its size", "program": "VASP 6.6.1, with our DFT code for the band gap and the permittivities, and pydefect 0.10.1 for the correction", "known_error": "Twenty donors' levels were 0.13 eV from measured ones on average, but the eight deeper than 0.1 eV were 0.3 off and the worst 1.2."}, "notes": ["Charges from +1 to −3 were calculated, in a supercell of 80 atoms whose images lie 9.5 Å apart. There, at one mean-value k-point, away from Γ, VASP relaxed 19 defect structures with PBEsol, and then, with r²SCAN, the best at each charge that the defect held. A relaxation stops, often at its first step in the second functional, once it is predicted to gain under 4 meV more in the first or 8 meV in the second, and that gain is counted. One that runs out of steps may have up to 50 meV left. The size correction (after Kumagai and Oba) uses a static permittivity of 7.8 to 8.5 by axis.", "This Al has its usual valence at a charge of +1, so at −2 and −3 the last electrons may be trapped on the host's atoms beside it. Only the nearest neighbours are listed, so longer bonds may be left out.", "The remaining notes are on the crystal's structure and ground state.", "The gap in r²SCAN is typically 20 to 30% too narrow, by our tests."], "values": {"host_band_gap_eV": 7.04, "stable_charges": [1, 0, -1, -2, -3], "transition_levels": [{"charges": "+1/0", "above_valence_band_eV": 5.78, "below_conduction_band_eV": 1.26}, {"charges": "0/-1", "above_valence_band_eV": 6.07, "below_conduction_band_eV": 0.97}, {"charges": "-1/-2", "above_valence_band_eV": 6.23, "below_conduction_band_eV": 0.8}, {"charges": "-2/-3", "above_valence_band_eV": 6.33, "below_conduction_band_eV": 0.7}]}, "structure": {"cell": {"a": 9.507, "c": 7.773}, "sites": [["Ca", "3a", 0, 0, 0], ["Mg", "9d", 0.5438, 0, 0], ["C", "3b", 0, 0, 0.5], ["C", "9e", 0.4553, 0, 0.5], ["O", "9e", 0.5909, 0, 0.5], ["O", "9e", 0.8649, 0, 0.5], ["O", "18f", 0.0106, 0.2088, 0.1826]], "relaxed_in": "r²SCAN", "starting_structure": "a measured one from the Crystallography Open Database"}, "ground_state": {"method": "r²SCAN", "program": "our DFT code", "energy_above_hull_meV_per_atom": 5, "magnetic_order": "none"}, "notes_on_the_results": {"notes": ["VASP then ran HSE06 on five of the defect's structures and on the perfect cell, with the atoms held. Those are the states that were stable in r²SCAN or might become so, and the hybrid hasn't tested any other charge. The valence-band top is the perfect cell's highest level, moved by r²SCAN's step from its k-point to the true top, and the gap of 7.0 eV is HSE06's by our DFT code.", "As the Fermi level rises through the gap, the defect's charge goes from +1 to 0, then −1, then −2, then −3. (+1/0) lies 5.78 eV above the valence-band top and 1.26 eV below the conduction-band bottom. (0/−1) lies 6.07 eV above the valence-band top and 0.97 eV below the conduction-band bottom. (−1/−2) lies 6.23 eV above the valence-band top and 0.80 eV below the conduction-band bottom. (−2/−3) lies 6.33 eV above the valence-band top and 0.70 eV below the conduction-band bottom.", "Counting from the valence-band top, the study from r²SCAN's energies, in the same gap, has (+1/0) at 5.59 eV; (0/−1) at 5.96 eV; (−1/−2) at 6.06 eV; (−2/−3) at 6.27 eV.", "At a charge of +1, it has 6 O at 1.90 to 1.96 Å, where Mg had 6 O at 2.03 to 2.10 Å. At a charge of 0, with one unpaired electron and 58% of the atoms' spin on one C, it has 6 O at 1.85 to 1.99 Å, where Mg had 6 O at 2.03 to 2.10 Å. At a charge of −1, it has 6 O at 1.79 to 2.06 Å, where Mg had 6 O at 2.03 to 2.10 Å. At a charge of −2, with one unpaired electron and 58% of the atoms' spin on one C, it has 6 O at 1.76 to 2.03 Å, where Mg had 6 O at 2.03 to 2.10 Å. At a charge of −3, it has 6 O at 1.76 to 2.01 Å, where Mg had 6 O at 2.03 to 2.10 Å.", "The charges −1 and −2 are stable by 0.08 eV at most, which is within this method's error, so they may not all be stable. In the study in r²SCAN, the last electron at a charge of −1, −2 and −3 is bound hardly more deeply, if at all, than one that traps itself in the perfect crystal, which gains 1.60 eV with its self-interaction avoided. So it may belong or pass to the host, and those charges may not be stable. HSE06 often makes so wide a gap too narrow, by a few tenths of an eV or, in the widest, by over 2 eV, so levels may lie further from one edge or both than is given, and one just inside the true gap may be missed."]}, "run_times": {"this_property": ["Our DFT code, r²SCAN single point (20 atoms, 54 k-points): 12 s on 4 vCPUs (AMD EPYC).", "Our DFT code, HSE06 single point with band energies (20 atoms, 3×3×3 k-mesh, bands at 4 k-points): 36 s on 16 vCPUs (AMD EPYC).", "Our DFT code, r²SCAN single point with band energies (20 atoms, 100 k-points, bands at 4 k-points): 14 s on 4 vCPUs (AMD EPYC).", "Our DFT code, r²SCAN DFPT Γ-point phonons, permittivity and Born charges with their ground state (20 atoms, 54 k-points, further k-points of its own for the field's response): 31 s on 16 vCPUs (AMD EPYC).", "pydefect, finite-size charge corrections, 24 runs: 2 to 3 s each on 4 vCPUs, summing to 54 s.", "Its runs, timed or not, include those on the perfect crystal, and the semilocal search for the defect's structures."]}}